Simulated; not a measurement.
{"formula": "La2OS2", "space_group": "Cmc2_1", "property": "electric field gradients and quadrupole couplings", "method": {"name": "r²SCAN", "program": "dft", "known_error": "In our tests on 74 crystals, 83 quadrupole couplings of various elements lay typically 10% from the measured ones, and within 25% four times in five, though small ones can be far off."}, "notes": ["The gradients are for atoms at rest. Vzz is the tensor's principal value of largest size. A coupling is the size of eQVzz/h, for the isotope's tabulated quadrupole moment Q (Stone, IAEA, INDC(NDS)-0833, 2021). A site's number counts its element's sites in the structure's order.", "The remaining notes are on the crystal's structure and ground state.", "The gap in r²SCAN is typically 20 to 30% too narrow, by our tests."], "caution": "The crystal's structure or ground state is in some doubt; see the notes after the results.", "values": {"sites": {"La1": {"Vzz_1e21_V_per_m2": -9.72, "asymmetry": 0.61, "Vzz_axis": "at 18° to its shortest bond (to O)", "isotope": "139La", "quadrupole_coupling_size_MHz": 48.4, "highest_NQR_line_MHz": 9.96}, "La2": {"Vzz_1e21_V_per_m2": -17.4, "asymmetry": 0.26, "Vzz_axis": "along a", "isotope": "139La", "quadrupole_coupling_size_MHz": 86.4, "highest_NQR_line_MHz": 18.4}, "O": {"Vzz_1e21_V_per_m2": 2.11, "asymmetry": 0.64, "isotope": "17O", "quadrupole_coupling_size_MHz": 1.3, "highest_NQR_line_MHz": 0.366}, "S1": {"Vzz_1e21_V_per_m2": -1.68, "asymmetry": 0.01, "isotope": "33S", "quadrupole_coupling_size_MHz": 2.81, "highest_NQR_line_MHz": 1.41}, "S2": {"Vzz_1e21_V_per_m2": -1.68, "asymmetry": 0.43, "isotope": "33S", "quadrupole_coupling_size_MHz": 2.82, "highest_NQR_line_MHz": 1.45}}}, "structure": {"cell": {"a": 4.094, "b": 15.524, "c": 7.29}, "sites": [["La", "4a", 0, 0.0554, 0], ["La", "4a", 0, 0.3373, 0.097], ["O", "4a", 0, 0.0949, 0.6653], ["S", "4a", 0, 0.298, 0.4837], ["S", "4a", 0, 0.4601, 0.8024]], "relaxed_in": "r²SCAN", "starting_structure": "a calculated one from the Alexandria database"}, "ground_state": {"method": "r²SCAN", "program": "dft", "energy_above_hull_meV_per_atom": 29, "magnetic_order": "none"}, "notes_on_the_results": {"notes": ["The remaining notes are on the crystal's structure and ground state.", "The crystal lies 29 meV per atom above another structure of this formula, one from the Materials Project in space group P2_1/c."]}, "run_times": {"this_property": ["r²SCAN single point with electric field gradients (10 atoms, 162 k-points): 17 s on 4 vCPUs (AMD EPYC)."]}}